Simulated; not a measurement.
{"formula": "EuPd3B", "space_group": "Pm-3m", "property": "Bader charges", "method": {"name": "r²SCAN, with Bader's analysis of the density", "program": "our DFT code", "known_error": "In our tests on over 100 crystals, our DFT code's and VASP's mean charges of an element differed by 0.01 e in the median, and by about 0.3 e at most, in perchlorates, where our DFT code's match a calculation with all the electrons."}, "notes": ["A Bader charge is not an oxidation state: in a salt it's usually smaller, and in an alloy it also counts how the atoms share the space.", "Our own script averages the atoms' charges, and gives any maximum of the density on a bond between two like atoms of a non-metal or metalloid to those atoms.", "Electrons between the atoms, as in an electride, count as an atom's unless the density has a maximum there.", "The remaining notes are on the crystal's structure and ground state.", "A real form can lie above another if it is made at high pressure or temperature. DFT can also misrank two forms, as r²SCAN puts rutile above anatase, and hcp Co above bcc.", "r²SCAN puts Eu's filled 4f levels too high, which narrows the gap of a compound of divalent Eu or closes it, and its volume can be 5% too small. It also binds trivalent Eu too weakly, by about 0.6 eV for each Eu atom beyond its usual error, in our test against measurement.", "r²SCAN can choose the wrong magnetic order in a metal."], "values": {"mean_charges_e": {"Eu": 1.4, "Pd": -0.45, "B": -0.06}, "mean_basin_volumes_Å3": {"Eu": 17.3, "Pd": 18.9, "B": 7.7}}, "structure": {"cell": {"a": 4.337}, "sites": [["Eu", "1a", 0, 0, 0], ["Pd", "3c", 0, 0.5, 0.5], ["B", "1b", 0.5, 0.5, 0.5]], "relaxed_in": "r²SCAN", "starting_structure": "a calculated one from the Materials Project"}, "ground_state": {"method": "r²SCAN", "program": "our DFT code", "energy_above_hull_meV_per_atom": 134, "magnetic_order": "antiferromagnetic"}, "notes_on_the_results": {"notes": ["The remaining notes are on the crystal's structure and ground state.", "Another structure of this formula, one from OQMD in space group P4mm, lies 74 meV per atom below the crystal."]}, "run_times": {"this_property": ["Our DFT code, r²SCAN single point with Bader charges (10 atoms, 512 k-points, spin-polarised): 1.8 min on 4 vCPUs (AMD EPYC)."]}}